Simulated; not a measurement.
{"formula": "K5TcO4Cl2", "space_group": "Amm2", "property": "refractive index and optical absorption", "method": {"name": "r²SCAN by independent particles, moved to HSE06's gap, without excitons, local fields, phonons or spin–orbit coupling", "program": "dft", "known_error": "We have no test on magnets, and in our tests on 54 other crystals with direct gaps over 1.2 eV, it missed the refractive index measured below the gap by 3% on average."}, "notes": ["In a magnet one shift for all transitions is crude, and those within an ion's own shell, which colour many such crystals, are missing.", "The onsets share the error of HSE06's gap. In our one test on a magnet of a 4d or 5d metal HSE06's gap was about 2 eV wider than the measured one, and in 44 magnetic insulators of 3d metals it missed by 0.7 eV on average.", "The remaining notes are on the crystal's structure and ground state.", "r²SCAN can choose the wrong magnetic order, or give one to a crystal that really has none."], "caution": "The crystal's structure or ground state is in some doubt; see the notes after the results.", "structure": {"cell": {"a": 8.341, "b": 9.937, "c": 6.604}, "sites": [["K", "2a", 0, 0, 0], ["K", "8f", 0.2931, 0.1837, 0.3918], ["Tc", "2b", 0.5, 0, 0.9017], ["O", "4c", 0.3245, 0, 0.068], ["O", "4e", 0.5, 0.1447, 0.7257], ["Cl", "4d", 0, 0.1976, 0.6561]], "relaxed_in": "r²SCAN", "starting_structure": "a calculated one from the Alexandria database"}, "values": {"refractive_index_at_long_wavelengths": 1.66, "electronic_permittivity": 2.76, "refractive_index_at_589_nm": 1.7, "refractive_index_at_589_nm_by_polarisation": {"along a": 1.69, "along b": 1.68, "along c": 1.74}, "birefringence_at_long_wavelengths": 0.04, "birefringence_at_589_nm": 0.058, "abbe_number": 16, "onset_of_direct_absorption_at_1_per_μm_eV": 2.8, "onset_above_band_gap_eV": 0.01, "onset_of_direct_absorption_at_10_per_μm_eV": 5.85, "direct_absorption_at_589_nm_per_μm": 0, "efficiency_of_an_ideal_solar_cell_0.5_μm_thick_by_direct_absorption_percent": 6.4}, "ground_state": {"method": "r²SCAN", "program": "dft", "energy_above_hull_meV_per_atom": 35, "magnetic_order": "antiferromagnetic"}, "notes_on_the_results": {"notes": ["Every transition is moved up by 1.17 eV, which makes the least direct gap 2.79 eV, as in HSE06. That is also its band gap.", "The transition across r²SCAN's least direct gap is weak: its Kane energy 2|p|²/m is 0.04 eV, as a mean over polarisations (0.00 along a, 0.00 along b and 0.13 along c). No transition at that point up to 3.0 eV higher has a mean Kane energy of 1 eV.", "Some polarisation reaches 1 per μm at 2.79 eV, and at 3.08 eV all of them do, a spread of 0.30 eV. By axis, it is first reached at 3.07 eV along a, 2.95 eV along b and 2.79 eV along c.", "Up to 10 eV, the mean ε₂, smoothed by 0.1 eV, has 7 peaks, of which the lowest in energy and the most prominent are 0.38 at 3.0 eV, 2.3 at 6.0 eV, 2.7 at 7.7 eV and 3.1 at 9.7 eV.", "Sunlight (AM1.5G) offers 3.2 mA/cm² above the band gap of 2.79 eV, of which a film 500 nm thick on a mirror, with no reflection at its front, absorbs 2.8. With only the radiative loss of a perfect absorber with that gap, a film's efficiency would be 6.4%.", "The remaining notes are on the crystal's structure and ground state.", "Without a U, the gap in r²SCAN of a compound with moments on an open d shell can be several times too narrow."]}, "run_times": {"this_property": ["HSE06 single point with band energies (24 atoms, 16 k-points, bands at 3 k-points, spin-polarised): 44 s on 16 vCPUs (AMD EPYC).", "r²SCAN single point with independent-particle optics (24 atoms, 72 k-points, 36-point k-mesh for the optics, 210 bands, k·p interpolation between the k-points, spin-polarised): 1.9 min on 16 vCPUs (Intel Xeon).", "r²SCAN single point with independent-particle optics (24 atoms, 72 k-points, 1 k-point for the optics, 51 empty bands, spin-polarised): 2.1 min on 16 vCPUs (Intel Xeon).", "Together these used 76 vCPU-minutes."]}}